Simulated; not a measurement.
{"formula": "Tl3Ce2YS6", "space_group": "C2/m", "property": "band gap", "method": {"name": "HSE06, without phonons or spin–orbit coupling", "program": "dft", "known_error": "We have no test on such magnets, and in our tests on 44 magnetic insulators of 3d metals HSE06 missed the measured gap by 0.7 eV on average."}, "notes": ["The least direct gap is taken within one spin.", "HSE06's band edges were sought on its k-mesh, at points where the ground state's bands lie at or near their edges, and where its own levels pointed to a narrower gap. So a place that symmetry doesn't fix is usually taken from those bands, and is only rough.", "Spin–orbit coupling, which is left out, splits a partly filled f shell, and may change this gap markedly.", "Coordinates of k are in the reciprocal axes of the conventional cell.", "The remaining notes are on the crystal's structure and ground state.", "r²SCAN leaves the 4f electron of trivalent Ce at the Fermi level, which can make an insulator a metal. A partly filled 4f shell has several states in r²SCAN, and a calculation can end in one that is up to 0.1 eV per atom above the lowest.", "r²SCAN+rVV10 can choose the wrong magnetic order, or give one to a crystal that really has none."], "caution": "The crystal's structure or ground state is in some doubt; see the notes after the results.", "structure": {"cell": {"a": 7.155, "b": 12.384, "c": 7.778, "beta": 107.83}, "sites": [["Tl", "2a", 0, 0, 0], ["Tl", "4g", 0, 0.3323, 0], ["Ce", "4h", 0, 0.1666, 0.5], ["Y", "2d", 0, 0.5, 0.5], ["S", "4i", 0.2455, 0, 0.7063], ["S", "8j", 0.2294, 0.3384, 0.7033]], "relaxed_in": "r²SCAN+rVV10", "starting_structure": "a calculated one from the Alexandria database"}, "values": {"band_gap_eV": 2.39, "gap_type": "between opposite spins", "valence_top_at": "zone-boundary point k = (0, 0, 0.5)", "conduction_bottom_at": "near k = (0.33, 1, −0.33)", "least_direct_gap_eV": 2.7, "least_direct_gap_at": "zone-boundary point k = (0, 0, 0.5)", "band_gap_with_spin_orbit_eV": null}, "ground_state": {"method": "r²SCAN+rVV10", "program": "dft", "energy_above_hull_meV_per_atom": 3, "band_gap_eV": 0.8, "band_gap_with_spin_orbit_eV": 0.7, "magnetic_order": "ferromagnetic", "kind_of_order_is_decided_in_this_method": false}, "notes_on_the_results": {"notes": ["The valence top is in the minority spin, and the conduction bottom in the other.", "HSE06 with spin–orbit coupling isn't set up here for magnets. The change that the coupling makes in r²SCAN+rVV10 would leave a gap of 2.29 eV, but what it does to this partly filled shell there needn't hold in HSE06.", "The remaining notes are on the crystal's structure and ground state.", "The magnetic order is undecided, since the lowest states are too close to rank with confidence.", "The magnetic order is in doubt, since the runs that ranked the orders may have filled the orbitals differently."]}, "run_times": {"this_property": ["HSE06 single point with band energies (12 atoms, 3×3×3 k-mesh, bands at 7 k-points, spin-polarised): 3.9 min on 16 vCPUs (Intel Xeon)."]}}